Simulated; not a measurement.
{"material": "amorphous La₆₆Hf₂₂Ti₁₂ oxide", "family": "amorphous high-κ oxides", "design": {"base": "La", "second": "Ti", "second_percent": 12, "third": "Hf", "third_percent": 22, "fourth": null, "fourth_percent": 0, "nitrogen": 0}, "nominal_atomic_percent": {"Hf": 8.24, "La": 24.72, "O": 62.55, "Ti": 4.49}, "method": "One cell of this glass, which learned potentials quenched from the melt and DFT then relaxed. One cell's values scatter about the glass's. Springs kept the hot anions from pairing. So fast a quench leaves more disorder than a real glass has, and the composition may really crystallise or unmix. VASP then calculated the cells in r²SCAN+rVV10 at one k-point, without spin. A cell counts as relaxed if no force is over 0.15 eV/Å. A learned potential proposes how the ions follow a strain or a field, and directions in which it slides are pinned. That can leave one cell's modulus a fifth too high. The moduli are Voigt's averages, an upper bound. Neighbours are counted within 1.32 times the cation's usual distance to its three nearest anions, and their means are over the cations. The mean bond length averages each kind of bond's median. The formation energy is from the elements' crystals and molecules, whose runs had their own cutoff and k-meshes, with no correction. The electrons' responses are plain r²SCAN's. The spectrum is of independent electrons on a finer mesh, with the empty bands raised by HSE06's shift. Tauc's line is fitted where α is 30,000 to 200,000 per cm, and no gap is given where it ends well below the cells' lowest transitions. The index is at 633 nm, from ε∞ in a finite field, with that spectrum's dispersion.", "check_against_measurements": {"summary": "Against measurements on dense films and bulk glasses of oxides and oxynitrides, this method's mean error, and its root-mean-square error in a change, were: density 1% low and 5% (45 cases); Young's modulus 18% low and 21% (29 cases); index 1% high and 3% (34 cases); dielectric constant κ 3% low and 37% (76 cases); Tauc gap 13% low and 23% (31 cases, and 1 with no value). Over amorphous materials of all sorts, they were 1% high and 2% for 50 bond lengths, and 1% high and 13% for 53 coordination numbers. No formation energy or thermal conductivity was compared.", "properties": {"density": {"bar": "met", "least_change_taken_as_resolved": "12%"}, "Young's modulus": {"bar": "missed, with an error in a change of 21% (23% among films), against a bar of 11% and 64% for predicting no change", "least_change_taken_as_resolved": "26%"}, "refractive index": {"bar": "missed, with an error in a change of 4.1% among films, against a bar of 3.5% and 19% for predicting no change", "least_change_taken_as_resolved": "7%"}, "dielectric constant κ": {"bar": "missed, with an error in a change of 37% (45% among films), against a bar of 15% and 90% for predicting no change", "least_change_taken_as_resolved": "57%"}, "Tauc gap": {"bar": "missed, with an error in a change of 23%, against a bar of 9% and 39% for predicting no change", "least_change_taken_as_resolved": "26%"}, "mean bond length": {"bar": "missed, with an error in a change of 2.7% among films, against a bar of 2% and 22% for predicting no change", "least_change_taken_as_resolved": "4%"}, "mean coordination number": {"bar": "missed, with an error in a change of 13% (15% among films), against a bar of 10% and 69% for predicting no change", "least_change_taken_as_resolved": "17%"}}}, "known_limit": "In the comparison with measurements, five of nine films with much La or Zr had a calculated κ of 1.6 to 1.8 times the measured one, though two of LaLuO₃ had a third too little. So a rise in κ that comes from adding either may not be real.", "atoms_in_the_cell": {"Hf": 8, "La": 24, "O": 62, "Ti": 5}, "density_g_per_cm3": 6.609, "youngs_modulus_gpa": 93.75, "mean_coordination": 6.568, "mean_bond_length_angstrom": 2.349, "formation_energy_ev_per_atom": -3.697, "static_dielectric_constant": 21.846, "refractive_index": 2.086, "tauc_gap_ev": 4.686, "bulk_modulus_gpa": 91.21, "shear_modulus_gpa": 35.279, "electronic_dielectric_constant": 4.211, "hse06_gap_between_levels_at_gamma_ev": 4.525, "failures": [], "structure_from_the_learned_potential": {"cubic_cell_side_angstrom": 11.494, "positions_angstrom": {"Hf": [[4.841, 4.696, 2.364], [4.474, 11.409, 5.973], [3.696, 7.812, 1.93], [4.033, 1.4, 8.534], [0.912, 0.902, 7.892], [9.219, 3.327, 7.308], [2.783, 1.633, 3.088], [0.613, 8.342, 1.805]], "La": [[8.676, 4.728, 2.016], [8.268, 6.483, 7.633], [8.785, 8.556, 1.57], [1.03, 4.61, 1.635], [1.372, 10.242, 4.816], [10.311, 5.967, 10.587], [9.761, 0.59, 10.699], [5.683, 10.489, 10.799], [10.703, 2.564, 4.519], [7.443, 0.43, 7.569], [5.15, 8.754, 7.737], [6.717, 6.93, 4.316], [10.727, 6.429, 4.605], [6.687, 2.714, 4.77], [5.074, 4.925, 7.606], [6.114, 6.853, 10.963], [0.967, 4.383, 8.339], [3.301, 3.498, 10.874], [9.136, 9.894, 5.04], [2.175, 10.423, 11.082], [0.159, 8.797, 8.003], [7.238, 3.329, 10.422], [5.741, 10.235, 3.006], [2.996, 7.298, 5.329]], "O": [[3.064, 5.689, 2.133], [5.279, 1.734, 6.631], [9.194, 4.058, 11.35], [0.358, 0.077, 9.593], [10.003, 4.809, 8.514], [4.065, 9.737, 1.294], [2.058, 9.127, 9.259], [8.805, 6.624, 3.217], [9.555, 9.715, 10.822], [9.036, 10.942, 2.36], [11.135, 6.71, 1.344], [6.65, 0.928, 3.041], [2.776, 0.632, 7.041], [7.082, 8.373, 9.184], [5.034, 3.002, 9.189], [10.551, 1.313, 1.492], [6.321, 10.66, 5.709], [7.784, 1.412, 0.447], [5.134, 11.138, 8.22], [9.072, 10.095, 7.643], [4.191, 3.138, 3.669], [3.693, 5.734, 10.082], [1.466, 0.133, 2.698], [9.735, 7.743, 8.984], [6.744, 9.302, 0.881], [10.799, 4.406, 3.055], [0.788, 8.119, 5.861], [5.408, 3.995, 0.622], [2.919, 3.933, 6.872], [8.622, 2.097, 8.888], [10.039, 4.47, 5.782], [6.604, 4.649, 3.376], [1.082, 6.675, 9.079], [6.748, 5.393, 9.301], [3.875, 0.624, 10.42], [0.14, 10.11, 0.953], [9.117, 7.677, 5.806], [1.701, 2.594, 4.388], [10.838, 0.123, 4.211], [7.552, 9.002, 3.677], [3.512, 7.039, 7.766], [11.248, 2.422, 7.32], [0.962, 4.385, 10.79], [2.06, 8.209, 3.189], [4.355, 5.31, 5.092], [2.558, 2.7, 1.437], [5.411, 6.632, 1.76], [1.629, 5.338, 4.806], [8.314, 6.671, 0.274], [3.526, 9.607, 6.075], [4.648, 8.189, 3.734], [7.67, 11.052, 9.698], [10.893, 9.039, 3.349], [7.397, 4.15, 6.843], [8.647, 2.589, 3.223], [6.171, 6.962, 6.638], [2.15, 8.029, 0.472], [3.897, 0.217, 4.089], [0.32, 10.86, 6.757], [8.664, 1.799, 5.981], [4.471, 8.446, 10.048], [2.184, 2.298, 8.976]], "Ti": [[2.814, 7.28, 9.49], [11.029, 11.332, 2.363], [8.643, 9.339, 9.305], [8.23, 1.125, 2.171], [2.902, 4.094, 5.08]]}}, "structure_relaxed_by_dft": {"cubic_cell_side_angstrom": 11.462, "positions_angstrom": {"Hf": [[4.733, 4.55, 2.226], [4.504, 11.371, 5.935], [3.657, 7.813, 1.939], [3.986, 1.458, 8.412], [0.901, 0.897, 7.88], [9.156, 3.339, 7.263], [2.853, 1.678, 3.026], [0.596, 8.316, 1.802]], "La": [[8.669, 4.688, 1.994], [8.297, 6.556, 7.703], [8.711, 8.45, 1.577], [1.106, 4.627, 1.898], [1.437, 10.307, 4.81], [10.472, 5.745, 10.564], [9.709, 0.727, 10.642], [5.651, 10.501, 10.771], [10.671, 2.489, 4.5], [7.426, 0.418, 7.54], [5.149, 8.743, 7.736], [6.578, 6.783, 4.279], [10.728, 6.458, 4.575], [6.646, 2.702, 4.705], [5.138, 4.927, 7.571], [6.042, 6.822, 10.942], [0.87, 4.475, 7.532], [3.135, 3.576, 10.686], [9.088, 9.889, 5.018], [2.173, 10.301, 10.954], [11.459, 8.728, 7.833], [7.162, 3.353, 10.415], [5.768, 10.185, 3.001], [3.005, 7.302, 5.278]], "O": [[3.049, 5.708, 2.606], [5.327, 1.707, 6.582], [9.235, 3.902, 11.318], [0.36, 0.112, 9.599], [9.927, 4.8, 8.493], [4.005, 9.734, 1.308], [1.863, 8.921, 9.208], [8.742, 6.523, 3.351], [9.445, 9.827, 10.965], [8.892, 10.877, 2.495], [11.051, 6.661, 1.473], [6.538, 0.958, 2.987], [2.744, 0.608, 6.936], [7.049, 8.406, 9.23], [5.032, 3.001, 9.108], [10.34, 1.222, 1.487], [6.367, 10.651, 5.634], [7.665, 1.377, 0.43], [5.102, 11.127, 8.143], [9.093, 10.076, 7.744], [4.283, 3.072, 3.796], [3.726, 5.766, 10.062], [1.377, 0.362, 2.652], [9.727, 7.758, 9.172], [6.657, 9.192, 0.87], [10.721, 4.362, 3.146], [0.862, 8.144, 5.756], [5.413, 4.094, 0.434], [3.143, 3.614, 6.768], [8.547, 2.145, 8.815], [10.346, 4.479, 5.924], [6.502, 4.57, 3.203], [1.083, 6.399, 8.876], [6.758, 5.399, 9.229], [3.755, 0.612, 10.28], [0.235, 10.105, 0.966], [9.465, 7.757, 6.022], [1.697, 2.792, 4.146], [10.809, 0.089, 4.218], [7.519, 8.868, 3.712], [3.533, 6.958, 7.685], [11.16, 2.332, 7.219], [0.993, 4.433, 11.144], [2.02, 8.271, 3.192], [4.446, 5.314, 5.175], [3.029, 3.008, 1.515], [5.243, 6.536, 1.678], [1.633, 5.276, 5.301], [8.229, 6.533, 0.343], [3.589, 9.559, 6.054], [4.658, 8.171, 3.704], [7.613, 11.081, 9.69], [10.791, 9.058, 3.271], [7.446, 4.268, 6.648], [8.597, 2.549, 3.215], [6.249, 7.034, 6.607], [2.116, 7.886, 0.509], [3.803, 0.196, 4.077], [0.306, 10.811, 6.73], [8.634, 1.823, 5.941], [4.353, 8.504, 9.984], [2.117, 2.363, 8.83]], "Ti": [[2.742, 7.181, 9.351], [10.933, 11.233, 2.361], [8.624, 9.357, 9.413], [8.164, 1.102, 2.148], [3.054, 4.076, 5.067]]}}, "run_times": ["melt and quench on the learned potential PET-MAD-S 1.6 (with VASP's single points, to correct its pressure), 6 runs (96 to 99 atoms): 12,575 to 30,314 s each on 4 vCPUs (AMD EPYC).", "r²SCAN+rVV10 relaxation in VASP, 6 runs (96 to 99 atoms): 615 to 9,374 s each on 16 vCPUs (AMD EPYC).", "r²SCAN response to a field in VASP, 4 runs (96 to 99 atoms): 2,366 to 2,848 s each on 16 vCPUs (AMD EPYC).", "r²SCAN+rVV10 force constants in VASP, 4 runs (96 to 99 atoms): 557 to 1,408 s each on 16 vCPUs (AMD EPYC).", "r²SCAN+rVV10 elastic constants in VASP, 6 runs (96 to 99 atoms): 1,670 to 3,568 s each on 16 vCPUs (AMD EPYC, Intel Xeon).", "HSE06 levels in VASP, 4 runs (96 to 99 atoms): 329 to 550 s each on 16 vCPUs (AMD EPYC, Intel Xeon).", "r²SCAN optical spectrum in VASP, 4 runs (96 to 99 atoms): 922 to 1,952 s each on 16 vCPUs (AMD EPYC)."]}